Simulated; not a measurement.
{"formula": "Sr3Ge5", "space_group": "P-62m", "property": "relaxed structure and formation energy", "method": {"name": "r²SCAN", "program": "dft", "known_error": "On alloys and other crystals with few anions or none in our tests, it missed measured formation enthalpies by 0.05 eV per atom and volumes by 1.5% on average. Its competing phases and elements may have used any of our builds. Put on one zero, their energies agreed within 0.13 meV per atom in nine of ten, but about one magnetic run in fifty ended in another state."}, "notes": ["A learned potential took the relaxation's first steps, and DFT finished it. No distortion of lower symmetry was looked for, except any that an order of spins or orbitals brings, so the crystal may be unstable against one.", "The hull is built from a list of measured and predicted phases of these elements, in the same method. Most of those were relaxed by a learned potential and then loosely by DFT, which in a few left the potential's cell as it was.", "The states at the Fermi level are averaged over about 0.1 eV.", "A label such as Ge1 counts that element's sites, in the structure's order.", "The formation energy is relative to fcc Sr (ferromagnetic in r²SCAN, unlike the real metal; the moments lower that metal by about 8 meV per Sr atom) and diamond Ge."], "caution": "Some of these results are doubtful; see the notes after them.", "values": {"formation_energy_eV_per_atom": -0.592, "energy_above_hull_meV_per_atom": 18, "cohesive_energy_eV_per_atom": 3.69, "band_gap_eV": 0.0, "states_at_fermi_level_per_eV_per_atom": 0.36, "unenhanced_sommerfeld_coefficient_mJ_per_K2_per_mol_of_atoms": 0.84, "density_g_per_cm3": 4.84, "volume_Å3_per_atom": 26.86, "magnetic_order": "none", "dimensions_of_bonding": 3, "is_polar": false, "nearest_neighbours_Å": {"Ge–Ge": 2.51, "Sr–Ge": 3.33}, "neighbours": {"Sr": "10 Ge (4 at 3.33, 4 at 3.35 and 2 at 3.42 Å)", "Ge1": "3 Ge at 2.51 Å and 6 Sr at 3.35 Å", "Ge2": "2 Ge at 2.51 Å (115° apart) and 6 Sr (4 at 3.33 and 2 at 3.42 Å)"}, "lowest_mixture_of_other_formulas": [{"formula": "SrGe2", "space_group": "P-3m1", "share_of_atoms": 0.75, "formation_energy_eV_per_atom": -0.572, "structure_is_from": "the Materials Project"}, {"formula": "SrGe", "space_group": "Cmcm", "share_of_atoms": 0.25, "formation_energy_eV_per_atom": -0.721, "structure_is_from": "the Materials Project"}], "energy_above_that_mixture_meV_per_atom": 18}, "structure": {"cell": {"a": 7.354, "c": 4.589}, "sites": [["Sr", "3f", 0.3365, 0, 0], ["Ge", "2d", "1/3", "2/3", 0.5], ["Ge", "3g", 0.6822, 0, 0.5]], "relaxed_in": "r²SCAN", "before_relaxation": {"source": "a guess, made by putting other elements into another crystal's structure, and relaxing or resizing it with learned potentials", "space_group": "P-62m", "cell": {"a": 7.273, "c": 4.622}, "sites": [["Sr", "3f", 0.337, 0, 0], ["Ge", "2d", "1/3", "2/3", 0.5], ["Ge", "3g", 0.6878, 0, 0.5]]}}, "notes_on_the_results": {"notes": ["Learned potentials relaxed some other structures of this formula and put them higher, and DFT didn't calculate them, so one may still be lower. The nearest is in space group Cmcm, and is estimated to lie about 5 meV per atom higher.", "The relaxed crystal is itself among the listed phases, one built by analogy with a form of Yb₃Ge₅.", "No moments survive from a start with parallel spins."]}, "run_times": {"relaxation_and_ground_state": ["The learned potential PET-MAD, first guess at the structure, which DFT may not use (8 atoms): 15 s on 4 vCPUs (AMD EPYC).", "r²SCAN single point, 4 runs (8 atoms): from 8 s (200 k-points, light settings) to 17 s (539 k-points) on 4 vCPUs (AMD EPYC), summing to 49 s.", "r²SCAN relaxation (8 atoms, 200 k-points, 5 steps): 18 s on 4 vCPUs (AMD EPYC).", "r²SCAN single point with band energies (8 atoms, 243 k-points, bands at 108 k-points): 30 s on 4 vCPUs (AMD EPYC).", "Together these used 7.5 vCPU-minutes."]}}